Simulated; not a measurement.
{"formula": "Na6Si3OS8", "space_group": "P2_1/c", "property": "relaxed structure and ground state", "method": {"name": "r²SCANh", "program": "dft", "in_general": "The crystal is relaxed with density functional theory in a plane-wave PAW code, using r²SCANh, a hybrid of r²SCAN with a tenth of exact exchange, with spin. DFT starts from a learned potential's guess (PET-MAD or PET-OMat) where that lies near the starting structure, and from the starting structure too where the guess goes far. A few collinear magnetic orders are tried wherever a moment survives, and the relaxation keeps the starting symmetry unless such an order lowers it. All this is at 0 K, for perfectly ordered crystals, without zero-point energy, spin–orbit coupling, a Hubbard U or long-range dispersion forces. Here r²SCAN relaxes each crystal first and searches its magnetic orders. r²SCANh then relaxes it again on a coarser k-mesh, and its energy is corrected to the usual mesh by the change that r²SCAN shows between the two. That leaves an error of about 2 meV per atom in an insulator, and up to 20 in a metal. Where both functionals give a crystal no moments and a gap of over 0.15 eV, and r²SCAN shows that the coarser mesh displaces its structure, that is corrected in the same way."}, "structure": {"cell": {"a": 6.793, "b": 14.309, "c": 17.47, "beta": 112.18}, "sites": [["Na", "4e", 0.01, 0.0744, 0.0886], ["Na", "4e", 0.0713, 0.6523, 0.8628], ["Na", "4e", 0.102, 0.1861, 0.3254], ["Na", "4e", 0.2736, 0.0622, 0.5275], ["Na", "4e", 0.3485, 0.5009, 0.2919], ["Na", "4e", 0.4588, 0.1724, 0.9869], ["Si", "4e", 0.1909, 0.6462, 0.6508], ["Si", "4e", 0.3041, 0.6431, 0.1246], ["Si", "4e", 0.4889, 0.2322, 0.1757], ["O", "4e", 0.1879, 0.7418, 0.1296], ["S", "4e", 0.0873, 0.5382, 0.123], ["S", "4e", 0.1026, 0.1165, 0.8431], ["S", "4e", 0.2101, 0.2464, 0.0725], ["S", "4e", 0.2466, 0.6757, 0.3416], ["S", "4e", 0.2863, 0.5621, 0.574], ["S", "4e", 0.4123, 0.1412, 0.2606], ["S", "4e", 0.4172, 0.6357, 0.03], ["S", "4e", 0.4355, 0.6289, 0.7748]], "relaxed_in": "r²SCANh", "starting_structure": "a measured one from the Crystallography Open Database", "before_relaxation": {"space_group": "P2_1/c", "cell": {"a": 6.801, "b": 14.341, "c": 17.514, "beta": 112.29}, "sites": [["Na", "4e", 0.0116, 0.0765, 0.0881], ["Na", "4e", 0.0699, 0.6512, 0.8616], ["Na", "4e", 0.1075, 0.186, 0.327], ["Na", "4e", 0.2742, 0.0625, 0.5278], ["Na", "4e", 0.3455, 0.5009, 0.2918], ["Na", "4e", 0.4573, 0.1704, 0.9873], ["Si", "4e", 0.1939, 0.6462, 0.6509], ["Si", "4e", 0.3045, 0.6436, 0.1243], ["Si", "4e", 0.4916, 0.2331, 0.1772], ["O", "4e", 0.186, 0.7423, 0.1277], ["S", "4e", 0.0889, 0.539, 0.1229], ["S", "4e", 0.0972, 0.1156, 0.8424], ["S", "4e", 0.2138, 0.2475, 0.0738], ["S", "4e", 0.2456, 0.6774, 0.3407], ["S", "4e", 0.2883, 0.5613, 0.5746], ["S", "4e", 0.4139, 0.1415, 0.2609], ["S", "4e", 0.4199, 0.6358, 0.0308], ["S", "4e", 0.4365, 0.6293, 0.7738]]}}, "values": {"volume_Å3_per_atom": 21.84, "density_g_per_cm3": 2.09, "formation_energy_eV_per_atom": -1.398, "band_gap_eV": 4.73, "least_direct_gap_eV": 4.82, "magnetic_order": "none"}, "measured": ["The calculation began from the structure of COD 7044187 (Wu et al., Dalton Trans., 2017, doi:10.1039/C7DT03125D)."], "notes_on_the_results": {"notes": ["Relaxed Na₆Si₃OS₈: space group P2_1/c, 72 atoms in the primitive cell, 21.84 Å³ per atom, 2.09 g/cm³", "Neighbours: Na1 has 6 S at 2.79 to 3.35 Å [NaS₆ octahedron, uneven bonds, angles 66 to 103°]. Na2 has 6 S (4 at 2.82 to 2.99 and 2 at 3.38 to 3.39 Å) [1 more S at 4.01 Å]. Na3 has 1 O at 2.51 Å, 5 S (4 at 2.80 to 2.99 and 1 at 3.37 Å) and 2 Si at 3.24 and 3.25 Å. Na4 has 6 S (5 at 2.84 to 2.99 and 1 at 3.40 Å) and 1 Si at 3.36 Å [NaS₆ octahedron, uneven bonds, angles 63 to 102°]. Na5 has 6 S at 2.75 to 2.94 Å [NaS₆ octahedron, angles 73 to 105°]. Na6 has 5 S at 2.83 to 2.92 Å [NaS₅ square pyramid]. Si1 and Si2 have 1 O at 1.64 Å and 3 S at 2.07 to 2.19 Å [SiOS₃ tetrahedron, angles 104 to 117°]. Si3 has 4 S at 2.07 to 2.18 Å [SiS₄ tetrahedron, angles 105 to 118°]. O has 2 Si at 1.64 Å (153° apart) and 1 Na at 2.51 Å. S1 and S4 have 1 Si at 2.09 to 2.10 Å and 5 Na at 2.80 to 2.99 Å. S2 has 1 Si at 2.08 Å and 5 Na at 2.75 to 3.38 Å. S3 and S5 have 1 Si at 2.07 to 2.08 Å and 4 Na at 2.79 to 2.94 Å. S6 has 2 Si at 2.18 and 2.19 Å (105° apart) and 3 Na (1 at 2.82, 1 at 2.94 and 1 at 3.35 Å). S7 has 1 Si at 2.07 Å and 5 Na (4 at 2.85 to 2.99 and 1 at 3.37 Å). S8 has 2 Si at 2.15 and 2.19 Å (106° apart) and 3 Na (1 at 2.87, 1 at 3.39 and 1 at 3.40 Å). The shortest Si–Si distance is 3.19 Å and Na–Na 3.57 Å.", "Formation energy: −1.398 eV per atom, from bcc Na (space group Im-3m), Si (space group Fd-3m), O₂ molecules and orthorhombic S₈ (space group Fddd).", "Magnetism: no moments.", "r²SCAN had relaxed the crystal to 21.90 Å³ per atom.", "Band gap (r²SCANh): 4.73 eV, indirect, from the zone-boundary point k = (0.5, 0, 0) to Γ. The least direct gap is 4.82 eV, at Γ. On this structure r²SCAN's gap is 4.12 eV, and its least direct gap is 4.19 eV. Here k is in the reciprocal axes of the conventional cell."]}, "run_times": {"this_calculation": ["The learned potential PET-MAD, first guess at the structure, which DFT may not use (72 atoms): 26 s on 4 vCPUs (AMD EPYC).", "r²SCAN single point, 4 runs (72 atoms): from 28 s (4 k-points) to 90 s (36 k-points) on 16 vCPUs, summing to 3.8 min.", "r²SCAN relaxation (72 atoms, 8 k-points, 6 steps): 41 s on 16 vCPUs (AMD EPYC).", "r²SCANh relaxation (72 atoms, 4 k-points, 5 steps): 2.6 min on 32 vCPUs (AMD EPYC).", "r²SCAN single point with band energies, 3 runs (72 atoms, 8 k-points): from 57 s (bands at 15 k-points) to 84 s (bands at 28 k-points) on 16 vCPUs, summing to 3.7 min.", "r²SCANh single point with band energies (72 atoms, 4 k-points, bands at 2 k-points): 98 s on 32 vCPUs (AMD EPYC).", "Together these used 4.5 vCPU-hours."]}}